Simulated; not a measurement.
{"material": "amorphous C₅₃B₂₈Si₁₉ at 2.455 g/cm³", "family": "covalent amorphous films", "design": {"base": "C", "second": "Si", "second_percent": 19, "third": "B", "third_percent": 28, "fourth": null, "fourth_percent": 0, "packing": 89}, "nominal_atomic_percent": {"B": 28.0, "C": 53.0, "Si": 19.0}, "method": "One cell of this glass, which learned potentials quenched from the melt and DFT then relaxed. One cell's values scatter about the glass's. Springs hindered gas molecules from forming while it was hot, and where there is Si they also hinder any O from bonding to C or H. The density is an input. So fast a quench leaves far more dangling bonds than a real film has, and the composition may really crystallise or unmix. VASP then calculated the cells in r²SCAN+rVV10 at one k-point, without spin. A cell counts as relaxed if no force is over 0.15 eV/Å. A learned potential proposes how the ions follow a strain or a field, and directions in which it slides are pinned. That can leave one cell's modulus a fifth too high. The moduli are Voigt's averages, an upper bound. Neighbours are counted within 0.4 Å of the sum of their covalent radii but not across four-membered rings, and their means are over the atoms other than hydrogen. The mean bond length averages each kind of bond's median, and leaves out bonds to hydrogen. The formation energy is from the elements' crystals and molecules, whose runs had their own cutoff and k-meshes, with no correction. The electrons' responses are plain r²SCAN's. The spectrum is of independent electrons on a finer mesh, with the empty bands raised by HSE06's shift. The index is at 633 nm, from ε∞ in a finite field, with that spectrum's dispersion. A defect's absorption can pull a cell's index below √ε∞.", "check_against_measurements": {"summary": "Against measurements on deposited films, at their measured densities, this method's mean error, and its root-mean-square error in a change, were: Young's modulus 15% high and 31% (9 cases, and 4 with no value); index 31% high and 76% (10 cases, and 7 with no value); dielectric constant κ 4% low and 23% (13 cases, and 1 with no value). Over amorphous materials of all sorts, they were 1% high and 2% for 50 bond lengths, and 1% high and 13% for 53 coordination numbers. The index did no better than predicting no change. No formation energy or thermal conductivity was compared.", "properties": {"Young's modulus": {"bar": "missed, with an error in a change of 31%, against a bar of 22% and 143% for predicting no change", "least_change_taken_as_resolved": "37%"}, "dielectric constant κ": {"bar": "missed, with an error in a change of 23%, against a bar of 15% and 40% for predicting no change", "least_change_taken_as_resolved": "27%"}, "mean bond length": {"bar": "missed, with an error in a change of 2.7% among films, against a bar of 2% and 22% for predicting no change", "least_change_taken_as_resolved": "4%"}, "mean coordination number": {"bar": "missed, with an error in a change of 13% (15% among films), against a bar of 10% and 69% for predicting no change", "least_change_taken_as_resolved": "17%"}}, "failed": {"refractive index": "an error in a change of 76%, against a bar of 3.5% and 18% for predicting no change"}}, "atoms_in_the_cell": {"B": 28, "C": 53, "Si": 19}, "density_g_per_cm3": 2.455, "youngs_modulus_gpa": 258.865, "mean_coordination": 3.56, "mean_bond_length_angstrom": 1.72, "formation_energy_ev_per_atom": 0.319, "pressure_gpa": -5.446, "bulk_modulus_gpa": 159.357, "shear_modulus_gpa": 105.293, "hse06_gap_between_levels_at_gamma_ev": 0.659, "failures": ["It gave no response to a field. Its Born charges missed their sum rule by over 0.1 e an atom, as a stalled run's can, and it is left out."], "structure_from_the_learned_potential": {"cubic_cell_side_angstrom": 9.987, "positions_angstrom": {"B": [[7.411, 2.71, 8.035], [5.087, 4.557, 2.116], [1.109, 8.434, 5.571], [4.275, 7.046, 8.531], [4.584, 6.75, 3.864], [8.277, 7.912, 6.882], [1.477, 7.062, 4.212], [7.408, 1.879, 4.136], [1.075, 1.362, 4.323], [9.903, 3.327, 7.245], [6.141, 6.487, 5.637], [0.277, 0.872, 2.65], [2.221, 7.444, 9.079], [8.44, 6.962, 1.303], [8.353, 6.706, 4.521], [3.278, 9.463, 8.757], [2.682, 3.661, 1.466], [6.405, 7.9, 9.58], [4.849, 4.65, 4.927], [3.307, 1.904, 3.611], [9.366, 5.83, 8.685], [1.84, 6.029, 1.558], [9.651, 3.422, 2.934], [0.27, 5.786, 6.336], [1.591, 9.779, 3.372], [0.083, 4.713, 1.194], [6.727, 9.449, 7.442], [9.479, 8.44, 3.277]], "C": [[4.885, 2.111, 3.656], [1.599, 4.606, 0.742], [6.663, 4.552, 1.914], [6.016, 8.766, 3.03], [3.6, 0.901, 9.379], [1.063, 2.23, 6.885], [1.398, 6.863, 5.794], [3.005, 0.206, 5.629], [4.296, 3.602, 1.066], [2.318, 2.944, 2.853], [8.42, 2.805, 6.816], [2.725, 1.911, 8.747], [7.62, 8.157, 0.564], [2.927, 6.296, 8.244], [5.593, 6.565, 9.207], [1.614, 1.384, 8.031], [9.053, 5.678, 0.387], [5.904, 2.295, 8.03], [5.885, 2.069, 4.56], [4.409, 8.577, 8.144], [7.326, 2.071, 0.387], [4.97, 7.888, 2.81], [0.884, 8.504, 4.0], [7.802, 2.974, 9.601], [1.431, 9.822, 6.306], [4.487, 5.201, 3.414], [8.818, 6.999, 2.901], [6.486, 1.146, 0.932], [3.58, 1.427, 6.218], [5.938, 5.248, 9.27], [8.85, 9.97, 2.981], [8.156, 3.164, 3.567], [3.081, 3.324, 8.418], [8.279, 9.513, 7.438], [2.604, 0.641, 4.202], [2.169, 7.335, 0.746], [0.308, 4.82, 7.766], [9.204, 5.467, 5.146], [7.341, 3.928, 2.789], [1.544, 9.958, 7.763], [0.86, 2.53, 3.247], [1.799, 8.943, 8.777], [0.643, 1.106, 5.852], [7.451, 7.532, 5.495], [3.31, 4.474, 5.57], [6.239, 4.973, 5.547], [1.378, 0.211, 1.745], [5.907, 9.791, 6.154], [8.054, 0.462, 4.332], [1.691, 5.958, 3.154], [8.895, 7.097, 8.009], [5.786, 9.061, 8.656], [4.529, 7.127, 5.445]], "Si": [[2.778, 4.599, 3.768], [6.817, 9.106, 4.717], [4.799, 3.706, 9.086], [1.932, 4.776, 8.83], [7.285, 9.533, 1.823], [7.474, 4.72, 0.221], [5.476, 0.86, 9.202], [8.883, 8.591, 9.114], [4.932, 1.971, 1.817], [0.944, 8.872, 0.474], [3.798, 8.204, 1.343], [7.885, 4.161, 5.462], [3.198, 0.473, 1.243], [9.885, 5.515, 3.358], [8.808, 0.884, 6.16], [3.053, 6.21, 6.331], [4.336, 8.853, 6.181], [5.362, 1.566, 6.327], [2.776, 3.016, 6.575]]}}, "structure_relaxed_by_dft": {"cubic_cell_side_angstrom": 9.987, "positions_angstrom": {"B": [[7.444, 2.699, 8.057], [5.094, 4.561, 2.112], [1.041, 8.424, 5.586], [4.311, 7.037, 8.541], [4.611, 6.761, 3.883], [8.264, 7.948, 6.904], [1.463, 7.055, 4.187], [7.336, 1.8, 4.176], [1.09, 1.315, 4.339], [9.913, 3.321, 7.215], [6.151, 6.5, 5.628], [0.272, 0.881, 2.64], [2.224, 7.455, 9.028], [8.41, 6.997, 1.356], [8.347, 6.697, 4.566], [3.329, 9.41, 8.815], [2.697, 3.639, 1.433], [6.422, 7.895, 9.617], [4.835, 4.654, 4.883], [3.284, 1.945, 3.595], [9.377, 5.845, 8.546], [1.822, 6.088, 1.54], [9.612, 3.406, 3.255], [0.315, 5.774, 6.284], [1.629, 9.742, 3.329], [0.222, 4.924, 0.759], [6.756, 9.453, 7.496], [9.482, 8.429, 3.294]], "C": [[4.861, 2.14, 3.68], [1.664, 4.619, 0.659], [6.698, 4.5, 1.952], [5.996, 8.777, 3.065], [3.607, 0.87, 9.387], [1.034, 2.225, 6.863], [1.407, 6.863, 5.768], [3.304, 0.32, 5.421], [4.315, 3.594, 1.057], [2.283, 2.967, 2.824], [8.411, 2.845, 6.83], [2.714, 1.86, 8.698], [7.628, 8.176, 0.594], [2.96, 6.299, 8.227], [5.622, 6.557, 9.24], [1.61, 1.37, 8.006], [9.016, 5.72, 0.347], [5.936, 2.309, 8.079], [5.851, 2.06, 4.611], [4.438, 8.568, 8.158], [7.364, 2.053, 0.439], [4.927, 7.908, 2.845], [0.898, 8.488, 3.984], [7.866, 2.934, 9.636], [1.057, 9.738, 6.421], [4.479, 5.221, 3.367], [8.784, 6.981, 2.916], [6.509, 1.147, 0.985], [3.643, 1.424, 6.185], [5.946, 5.226, 9.271], [8.862, 9.957, 3.003], [8.091, 3.106, 3.709], [3.107, 3.28, 8.367], [8.281, 9.561, 7.505], [2.612, 0.658, 4.165], [2.133, 7.351, 0.718], [0.341, 4.815, 7.719], [9.196, 5.475, 5.188], [7.364, 3.875, 2.84], [1.427, 9.934, 7.742], [0.832, 2.505, 3.274], [1.832, 8.953, 8.767], [0.591, 1.081, 5.844], [7.472, 7.532, 5.538], [3.296, 4.489, 5.532], [6.226, 4.998, 5.482], [1.358, 0.245, 1.702], [5.966, 9.794, 6.212], [8.042, 0.429, 4.318], [1.636, 5.958, 3.109], [8.879, 7.129, 8.01], [5.816, 9.051, 8.695], [4.554, 7.14, 5.448]], "Si": [[2.756, 4.625, 3.732], [6.822, 9.089, 4.753], [4.809, 3.686, 9.086], [2.01, 4.761, 8.733], [7.279, 9.54, 1.855], [7.484, 4.676, 0.234], [5.483, 0.855, 9.218], [8.876, 8.597, 9.145], [4.907, 1.957, 1.837], [0.95, 8.912, 0.431], [3.663, 8.243, 1.474], [7.861, 4.171, 5.489], [3.154, 0.518, 1.236], [9.838, 5.438, 3.374], [8.75, 0.906, 6.173], [3.072, 6.227, 6.297], [4.379, 8.879, 6.17], [5.404, 1.562, 6.398], [2.768, 2.999, 6.501]]}}, "run_times": ["melt and quenches on learned NEPs in LAMMPS, and an anneal on PET-MAD-S 1.6, 6 runs (100 atoms): 4,653 to 5,185 s each on 4 vCPUs (AMD EPYC).", "r²SCAN+rVV10 relaxation in VASP, 6 runs (100 atoms): 352 to 1,090 s each on 16 vCPUs (AMD EPYC, Intel Xeon).", "r²SCAN response to a field in VASP, 3 runs (100 atoms): 1,048 to 1,353 s each on 16 vCPUs (AMD EPYC, Intel Xeon).", "r²SCAN+rVV10 force constants in VASP, 2 runs (100 atoms): 418 to 424 s each on 16 vCPUs (AMD EPYC).", "r²SCAN+rVV10 elastic constants in VASP, 6 runs (100 atoms): 593 to 921 s each on 16 vCPUs (AMD EPYC).", "HSE06 levels in VASP, 4 runs (100 atoms): 59 to 98 s each on 16 vCPUs (AMD EPYC).", "r²SCAN optical spectrum in VASP, 4 runs (100 atoms): 161 to 326 s each on 16 vCPUs (AMD EPYC).", "r²SCAN response to a field in VASP, with no result: 50 s on 16 vCPUs (AMD EPYC).", "a step, with no result: 7,325 s on 16 vCPUs (AMD EPYC)."]}